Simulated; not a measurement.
{"formula": "YPd5Al2", "space_group": "I4/mmm", "property": "surface energy and work function", "of": {"face": "(1 0 3)", "terminations": ["Pd, with Pd at 0.21 Å and Pd at 0.41 Å beneath it as cut", "Al, with Pd at 0.55 Å beneath it as cut"]}, "method": {"name": "r²SCAN on a slab", "program": "dft", "known_error": "In our r²SCAN tests, work functions were 0.2 eV too low on average and up to 0.7 (37 faces of 16 crystals), and five elements' mean surface energies within 21% of measurement; compounds' are untested."}, "notes": ["The surface stress is rough: in our test on one face of a metal, it went from 0.8 to 1.9 N/m with the mesh and the thickness.", "The cut breaks 20.1 Pd–Pd (2.91 to 2.98 Å), 15.1 Pd–Al (2.55 to 2.61 Å), 15.1 Y–Pd (2.91 to 2.98 Å) and 5.0 Al–Al (2.91 Å) bonds per nm², for the two new faces together.", "The slab's two sides differ, so its energy and stress are their means, and any pair of numbers is in the order of the terminations.", "The slab is bare and stoichiometric. A learned potential (PET-OMat) chose its cut and starting positions, from which r²SCAN relaxed it, with its middle held. A reconstruction may have been missed, and no other thickness was tried."], "structure": {"cell": {"a": 4.111, "c": 14.871}, "sites": [["Y", "2a", 0, 0, 0], ["Pd", "2b", 0, 0, 0.5], ["Pd", "8g", 0, 0.5, 0.1448], ["Al", "4e", 0, 0, 0.2533]], "relaxed_in": "r²SCAN", "starting_structure": "a calculated one from the Materials Project", "slab": {"atoms": 32, "thickness_A": 12.7, "surface_cell": {"a": 4.11, "b": 9.88, "gamma": 102.0}}}, "values": {"mean_surface_energy_J_per_m2": 1.79, "work_function_eV": [4.42, 3.81], "mean_tensile_surface_stress_averaged_over_directions_N_per_m": 1.0, "outer_atoms_move_out_from_slab_middle_A": [{"Pd": -0.19}, {"Al": -0.19}]}, "ground_state": {"method": "r²SCAN", "program": "dft", "energy_above_hull_meV_per_atom": 0, "magnetic_order": "none"}, "notes_on_the_results": {"notes": ["Another cut of this face gives 1.79 J/m², as the mean of its two sides."]}, "run_times": {"this_property": ["The learned potential PET-OMat, first guess at the structure, which DFT may not use (8 atoms): 14 s on 4 vCPUs (AMD EPYC).", "The learned potential PET-OMat, screening and relaxations of candidate slabs, 3 runs (at most 112 atoms): from 32 s (1 face) to 3.4 min (14 faces) on 16 vCPUs, summing to 4.6 min.", "r²SCAN relaxation in a fixed cell, 5 runs (cell with vacuum): from 10 s (16 atoms, 81 k-points, 4 steps) to 6.0 min (64 atoms, 20 k-points, 9 steps) on 16 vCPUs (AMD EPYC), summing to 9.3 min.", "r²SCAN single point, 4 runs: from 32 s (16 atoms, 196 k-points, cell with vacuum) to 2.1 min (8 atoms, 1,764 k-points) on 4 vCPUs (AMD EPYC), summing to 5.7 min.", "r²SCAN single point, 6 runs: from 54 s (16 atoms, 882 k-points) to 3.7 min (64 atoms, 42 k-points, cell with vacuum) on 16 vCPUs (AMD EPYC), summing to 11 min.", "Together these used 7.0 vCPU-hours.", "These runs were for 5 cuts of its faces together."]}}